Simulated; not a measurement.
{"formula": "Ba2YTaS6", "space_group": "Fm-3m", "property": "Bader charges", "method": {"name": "r²SCAN+rVV10, with Bader's analysis of the density", "program": "our DFT code", "known_error": "In our tests on over 100 crystals, our DFT code's and VASP's mean charges of an element differed by 0.01 e in the median, and by about 0.3 e at most, in perchlorates, where our DFT code's match a calculation with all the electrons."}, "notes": ["A Bader charge is not an oxidation state: in a salt it's usually smaller, and in an alloy it also counts how the atoms share the space.", "Our own script averages the atoms' charges, and gives any maximum of the density on a bond between two like atoms of a non-metal or metalloid to those atoms.", "The values leave out spin–orbit coupling."], "caution": "The crystal's structure or ground state is in some doubt; see the notes after the results.", "values": {"mean_charges_e": {"Ba": 1.58, "Y": 1.99, "Ta": 2.31, "S": -1.24}, "mean_basin_volumes_Å3": {"Ba": 28.2, "Y": 13.4, "Ta": 11.4, "S": 29.0}}, "structure": {"cell": {"a": 10.07}, "sites": [["Ba", "8c", 0.25, 0.25, 0.25], ["Y", "4a", 0, 0, 0], ["Ta", "4b", 0.5, 0.5, 0.5], ["S", "24e", 0.2604, 0, 0]], "relaxed_in": "r²SCAN+rVV10", "starting_structure": "a calculated one from the Open Quantum Materials Database"}, "ground_state": {"method": "r²SCAN+rVV10", "program": "our DFT code", "energy_above_hull_meV_per_atom": 76, "magnetic_order": "none"}, "notes_on_the_results": {"notes": ["The remaining notes are on the crystal's structure and ground state.", "At its size, the gap in r²SCAN+rVV10 is typically 20 to 40% too narrow, by our tests, and can be under half the real one."]}, "run_times": {"this_property": ["Our DFT code, r²SCAN+rVV10 single point with Bader charges (10 atoms, 6×6×6 k-mesh): 20 s on 4 vCPUs (AMD EPYC)."]}}